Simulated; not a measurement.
{"formula": "CaCo2F6", "space_group": "P-31m", "property": "surface energy and band edges", "of": {"face": "(1 0 -1 1)", "termination": "F, with F at 0.34 Å and Co at 0.70 Å beneath it as cut"}, "method": {"name": "r²SCAN+U (U = 2.3 eV on Co) on a slab, with HSE06 for the band edges that are marked so", "program": "dft", "known_error": "Magnets with a gap are untested, and on ten faces of other crystals ionisation energies were on average 0.8 eV too low in r²SCAN and 0.4 eV off in HSE06, and up to 1.7 and 1.1 too low. No slab in those tests had a U."}, "notes": ["The slab was started in the crystal's magnetic order, and no other was tried at the face.", "The band edges are the crystal's own, and leave out the face's states in the gap.", "The moments are sizes, for each element's outermost atoms, however deep those lie. Each is within a sphere whose radius is about 0.4 of its atom's shortest bond, so a change in that bond at the face changes the value by that alone.", "The cut breaks 5.7 Ca–F (2.27 Å) and 5.7 Co–F (2.04 Å) bonds per nm², for the two new faces together.", "In the slab's middle, the orbitals that have a U started from the crystal's own filling. Near its faces they went on from a thinner slab's, which had started from that too. The free atoms were slightly shaken. The outer ions' other fillings weren't searched, and one may lie lower.", "The slab is bare and stoichiometric. A learned potential (PET-OMat) chose its cut and starting positions, from which r²SCAN+U relaxed it, with its middle held. A reconstruction may have been missed.", "The remaining notes are on the crystal's structure and ground state.", "In our tests on five chlorides and bromides, the gap in r²SCAN with a U was up to 1.5 eV too narrow. We have tested no fluoride, whose gap may be several eV too narrow.", "r²SCAN+U can choose the wrong magnetic order, or give one to a crystal that really has none."], "caution": "Some of these results are doubtful; see the notes after them.", "structure": {"cell": {"a": 5.313, "c": 4.817}, "sites": [["Ca", "1a", 0, 0, 0], ["Co", "2d", "1/3", "2/3", 0.5], ["F", "6k", 0.3475, 0, 0.2757]], "relaxed_in": "r²SCAN+U (U = 2.3 eV on Co)", "starting_structure": "a calculated one from the Alexandria database", "slab": {"atoms": 54, "thickness_A": 20.0, "surface_cell": {"a": 5.31, "b": 7.17, "gamma": 68.3}}}, "values": {"surface_energy_J_per_m2": 0.59, "ionisation_energy_eV": 6.91, "electron_affinity_eV": 2.97, "ionisation_energy_hse06_eV": 7.4, "electron_affinity_hse06_eV": 2.33, "gap_at_face_eV": 3.75, "filled_surface_states_above_valence_top_eV": 0.19, "tensile_surface_stress_averaged_over_directions_N_per_m": 0.7, "outer_atoms_move_out_from_slab_middle_A": {"F": -0.04}, "moment_within_spheres_of_topmost_atoms_μB": {"Co": 2.57}, "their_moment_within_spheres_in_the_crystal_μB": {"Co": 2.65}}, "ground_state": {"method": "r²SCAN+U", "program": "dft", "energy_above_hull_meV_per_atom": 26, "magnetic_order": "ferromagnetic", "kind_of_order_is_decided_in_this_method": false}, "notes_on_the_results": {"notes": ["In HSE06 the crystal and the slab may have their open shells in different states, so its band edges are less sure.", "The remaining notes are on the crystal's structure and ground state.", "The magnetic order is undecided, since the lowest states are too close to rank with confidence.", "The gap depends on the order: in r²SCAN+U and on the same k-points, another state, with opposed spins and no net moment, has a gap that is 0.05 eV wider."]}, "run_times": {"this_property": ["The learned potential PET-OMat, first guess at the structure, which DFT may not use (9 atoms): 12 s on 4 vCPUs (AMD EPYC).", "The learned potential PET-OMat, screening and relaxations of candidate slabs, 3 runs (at most 96 atoms): from 65 s (1 face) to 5.5 min (12 faces) on 16 vCPUs (AMD EPYC), summing to 7.9 min.", "r²SCAN+U relaxation in a fixed cell, 12 runs (spin-polarised): from 19 s (9 atoms, 96 k-points, 5 steps) to 4.6 min (90 atoms, 8 k-points, cell with vacuum, 6 steps) on 16 vCPUs (Intel Xeon), summing to 24 min.", "r²SCAN+U single point, 4 runs (spin-polarised): from 22 s (9 atoms, 96 k-points) to 65 s (18 atoms, 72 k-points) on 4 vCPUs (Intel Xeon), summing to 2.7 min.", "r²SCAN+U single point, 12 runs (spin-polarised, cell with vacuum): from 21 s (36 atoms, 6 k-points) to 3.0 min (54 atoms, 15 k-points) on 16 vCPUs, summing to 15 min.", "r²SCAN+U single point with band energies, 4 runs (spin-polarised, cell with vacuum): from 3.9 min (54 atoms, 15 k-points, bands at 22 k-points) to 8.5 min (90 atoms, 12 k-points, bands at 22 k-points) on 16 vCPUs (Intel Xeon), summing to 21 min.", "r²SCAN+U single point with band energies, 2 runs (9 atoms, bands at 1 k-point, spin-polarised): 14 s (4×4×4 k-mesh) and 17 s (80 k-points) on 4 vCPUs (Intel Xeon).", "HSE06 single point (9 atoms, 4×4×4 k-mesh, spin-polarised): 12 s on 16 vCPUs (AMD EPYC).", "HSE06 single point, 4 runs (spin-polarised, cell with vacuum): from 27 min (27 atoms, 9 k-points) to 2.4 h (54 atoms, 6 k-points) on 16 vCPUs (Intel Xeon), summing to 4.1 h.", "Together these used 84 vCPU-hours.", "These runs were for 4 cuts of its faces together."]}}